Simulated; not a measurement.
{"fragment": "TaF3", "formula": "TaF3", "face": "Al₃Ta(110)", "about": "Part of a network of reactions for the thermal atomic layer deposition of Al3Ta on itself. The slab was cut from the crystal at rev-vdW-DF2's lattice (a = 3.846, c = 8.550 Å), and is 8.1 Å thick, with its lowest 57% of atoms held and Al outermost. In rev-vdW-DF2 it had the lowest surface energy of 23 endings of 9 low-index faces that aren't polar, each in its smallest cell, at chemical potentials midway between those of the film's equilibria with its two neighbouring solids. In rev-vdW-DF2's tests of this slab with Cl, CO and an adatom, a finer k-mesh than the energies' moved an energy of adsorption by up to 0.01 eV (0.7%), a wider cell (where the site was the same) by 0.01 eV (0.6%), and more held layers by 0.04 eV (2.3%), where the percentages are of those energies' mean size.", "method": "Plane-wave PAW DFT. rev-vdW-DF2 made the structures and vibrations, from starts that learned potentials proposed, and r²SCAN+rVV10, optB88-vdW and RPBE are single points on those structures. optB88-vdW is close kin to rev-vdW-DF2, so their agreement shows little, and RPBE has no dispersion, so it binds large fragments too weakly. A star marks what is adsorbed. Each fragment is alone in its cell on a clean face, where a film that grows is crowded and rough. Energies are electronic, with no zero-point energy unless they say so. The slab is Al66Ta18, with its lowest 48 atoms held, in a cell of 1.40 nm² by 22.5 Å, with a dipole correction. Its k-mesh is 2×2 shifted for structures and 3×3 for energies, which are extrapolated from a Gaussian smearing of 0.2 eV. Each energy had a search for lower electronic states. rev-vdW-DF2's also tested for a magnet, and the other methods have spin only where it found one. Free molecules and solids were relaxed in rev-vdW-DF2 too, in cells and meshes of their own, and each method has one cutoff for them and the slab. Atoms count as bonded within 1.22 times the sum of their covalent radii plus 0.1 Å, and hollows of different stacking aren't told apart. Wavenumbers are with the slab held still, so by the reduced mass the stretch of a bond to one of its atoms is too low, by up to about half where that atom is much the lighter.", "search": "The learned potential PET-MAD relaxed 112 starts, which were made by docking it at random sites. It then tried 64 changes to the lowest. Another learned potential relaxed 144 more starts. DFT relaxed 3 of the proposed structures.", "known_errors": ["Against 9 binding energies of H, O and small molecules on Ru, Rh and Ir, derived from measurements, the mean absolute error was 0.33 eV (29% of the mean size) in rev-vdW-DF2, 0.49 (43%) in r²SCAN+rVV10, 0.33 (29%) in optB88-vdW and 0.29 (25%) in RPBE. In rev-vdW-DF2, all of them were too strong. RPBE's error is mostly that of NH₃ and two alkanes, which it binds too weakly or not at all. In rev-vdW-DF2, 7 differences between them of over 0.2 eV (0.61 on average) were 25% off, and 100% had the right sign. So rev-vdW-DF2 missed our pass mark (0.2 eV and 25%, with differences under 50% off and 85% right in sign). Trends between faces are barely tested. No measured case had a halogen, a precursor or a large ligand, or was on Mo or a compound.", "In all 26 whole reactions that were checked against tabulated enthalpies (of metal halides, carbonyls and RuO₄), all four methods put the way from the gaseous precursor to the film too far uphill, by a mean 1.6 to 1.9 eV a molecule (47% to 57% of the mean size). Their spread doesn't show this error, and how it's shared among the steps is unknown.", "A random 75 early fragments were searched again, about three times as hard and from another seed. In rev-vdW-DF2 that found a state over 0.1 eV lower (3% of a mean formation energy) in 6 of them, by at most 0.8 eV. The larger ones among them had had about 50 to 65 starts on PET-MAD, where later ones have 112."], "first_starts_that_became_something_else_on_PET-MAD": {"TaF2* + F*": 11}, "adsorption_energy_eV": {"reaction": "TaF3(g) → TaF3*", "rev-vdW-DF2": -3.35, "r²SCAN+rVV10": -3.64, "optB88-vdW": -3.38, "RPBE": -2.39, "range": "1.25 eV, 39% of their mean size (0.29 eV without RPBE)", "signs": "agree"}, "formation_energy_eV": {"reaction": "Ta(solid) + 3 HF(g) → TaF3* + 1.5 H2(g)", "rev-vdW-DF2": -4.01, "r²SCAN+rVV10": -4.32, "optB88-vdW": -4.35, "RPBE": -3.29, "range": "1.06 eV, 27% of their mean size (0.34 eV without RPBE)", "signs": "agree"}, "desorption": {"about": "Whole, by detailed balance with an ideal gas, assuming that every collision sticks with no barrier, on 15 sites a nm². It may react sooner. The adsorbate's atoms vibrate harmonically on a rigid slab, with imaginary modes and those under 50 cm⁻¹ raised to that, which understates the entropy of what is loosely bound.", "°C": [200, 300, 400], "rev-vdW-DF2_zero_point_change_on_adsorbing_eV": 0.01, "free_energy_of_adsorption_at_10_Pa_eV": {"rev-vdW-DF2": [-1.98, -1.71, -1.44], "r²SCAN+rVV10": [-2.28, -2.01, -1.74], "optB88-vdW": [-2.02, -1.75, -1.48], "RPBE": [-1.02, -0.75, -0.48]}, "log10_rate_constant_per_s": {"rev-vdW-DF2": [-17.4, -11.3, -7.1], "r²SCAN+rVV10": [-20.6, -14.0, -9.4], "optB88-vdW": [-17.8, -11.7, -7.4], "RPBE": [-7.2, -2.9, 0.1], "range": [13.4, 11.1, 9.5], "range_without_RPBE": [3.2, 2.7, 2.3]}}, "in_rev-vdW-DF2": {"bonded": "Ta to 4 Al and 1 Ta; F to 1 Al (×3)", "bonds_to_the_slab_Å": {"Ta1–Ta(s)": [2.57], "Ta1–Al(s)": [2.72, 2.84, 2.91, 2.95], "F2–Al(s)": [1.86], "F3–Al(s)": [1.96], "F4–Al(s)": [1.98]}, "own_bonds_Å": {"Ta1–F2": 2.21, "Ta1–F3": 2.03, "Ta1–F4": 2.03}, "bader_charge_e": -1.71, "bader_charges_e": {"Ta1": 0.81, "F2": -0.86, "F3": -0.83, "F4": -0.83}, "work_function_eV": {"clean": 4.01, "with_it": 4.17}, "d_band_centre_of_the_bonded_atoms_when_clean_eV": 0.47, "largest_move_of_a_slab_atom_Å": 0.29, "wavenumbers_cm-1": "80 109 118 149 157 176 225 241 269 384 445 460", "poses_and_their_eV_above_it_on_the_structures_mesh": [["Ta to 4 Al and 1 Ta; F to 1 Al (×3)", 0.0], ["Ta to 4 Al and 1 Ta; F to 1 Al (×2)", 0.07]], "structure_Å": "Ta1 0.00 0.00 1.28; F2 -1.36 1.63 1.90; F3 1.33 1.44 1.80; F4 -1.56 -1.17 1.84; Ta(s) -0.15 0.13 -1.28; Al(s) 1.29 -2.16 0.26; Al(s) -1.55 2.24 0.15; Al(s) -1.51 -2.08 0.08; Al(s) 1.32 2.27 0.02"}, "run_times": ["a search for a fragment's poses with the learned potential PET-MAD (88 atoms): 772 s on 16 vCPUs (Intel Xeon).", "relaxations with a learned potential, and not DFT (88 atoms): 29 s on one shared H100.", "rev-vdW-DF2 relaxation of a slab, 4 runs (84 to 88 atoms): 35 to 109 s each on 16 vCPUs (AMD EPYC).", "rev-vdW-DF2 single point on a slab, with a search for lower electronic states, 4 runs (84 to 88 atoms): 15 to 200 s each on 16 vCPUs (AMD EPYC).", "r²SCAN+rVV10 single point on a slab, with a search for lower electronic states, 2 runs (84 to 88 atoms): 89 to 111 s each on 16 vCPUs (AMD EPYC).", "optB88-vdW single point on a slab, with a search for lower electronic states, 2 runs (84 to 88 atoms): 36 to 43 s each on 16 vCPUs (AMD EPYC).", "RPBE single point on a slab, with a search for lower electronic states, 2 runs (84 to 88 atoms): 25 to 30 s each on 16 vCPUs (AMD EPYC).", "rev-vdW-DF2 force constants of an adsorbate by finite differences in the DFT code (88 atoms): 248 s on 16 vCPUs (AMD EPYC)."]}